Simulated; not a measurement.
{"formula": "Y2Rh3ZnGa4", "space_group": "P-4m2", "property": "orbital make-up of the electronic states", "method": {"name": "r²SCAN, with Löwdin's projections of the states", "program": "our DFT code", "known_error": "In our tests on 61 crystals, our DFT code and VASP agreed within 0.05 eV on a centre and 1 point on a share nine times in ten, but another choice of orbitals often changes a share by 10 to 60% of itself, and typically moves a centre by 0.1 eV, or by 0.3 for an early metal's d and 0.7 for a metal's p."}, "notes": ["Our DFT code projects the states on free atoms' orbitals, made orthogonal by Löwdin's method, and our own script averages over energy, so counts and shares are approximate.", "A shell's centre is the mean energy of the middle 80% of its filled states, over all its element's atoms, and its marks are the means around their 10% and 90% points. Its count includes its share of the bonds, so a formally empty shell has one too.", "In our tests against measurement (in arXiv:1505.05245 and arXiv:2007.11150), r²SCAN put the d states of Zn and Cd 1.6 to 3.2 eV too high.", "Energies are from the Fermi level, and states are counted down to −12 eV, or −17 for Y 4d, Zn 3d, Ga 4s and Ga 4p. A shell may have gaps between its marks, so its centre is a mean and needn't be a level. Weight in a distant band can pull a mark far out, and the centre too.", "Densities of states are of both spins, and are converged to about 5%, except beside narrow peaks and in dips. Those at the Fermi level are averaged over about 0.1 eV, so beside a steep edge they take in its tail.", "The rest of the states lies in shells that aren't named, such as most elements' outer s, or in no orbital, as between the atoms. Most metals' empty p shells aren't projected on, so their neighbours' counts and shares take in part of that weight.", "The d shell of Y is wide enough to take in part of the neighbours' states, so its weight in the filled states and at the Fermi level can be too high."], "structure": {"cell": {"a": 4.006, "c": 11.041}, "sites": [["Y", "2g", 0, 0.5, 0.2576], ["Rh", "1a", 0, 0, 0], ["Rh", "2g", 0, 0.5, 0.6374], ["Zn", "1b", 0.5, 0.5, 0], ["Ga", "1c", 0.5, 0.5, 0.5], ["Ga", "1d", 0, 0, 0.5], ["Ga", "2g", 0, 0.5, 0.8625]], "relaxed_in": "r²SCAN", "starting_structure": "a calculated one from the Alexandria database"}, "values": {"filled_shells": {"Y 4d": {"electrons_per_atom": 1.9, "centre_eV": -2.57, "lower_mark_eV": -6.7, "upper_mark_eV": -0.3}, "Rh 4d": {"electrons_per_atom": 8.4, "centre_eV": -2.57, "lower_mark_eV": -4.3, "upper_mark_eV": -1.1}, "Zn 3d": {"electrons_per_atom": 9.9, "centre_eV": -7.57, "lower_mark_eV": -8.0, "upper_mark_eV": -7.0}, "Ga 4s": {"electrons_per_atom": 1.1, "centre_eV": -7.03, "lower_mark_eV": -9.1, "upper_mark_eV": -2.8}, "Ga 4p": {"electrons_per_atom": 2.3, "centre_eV": -3.16, "lower_mark_eV": -6.8, "upper_mark_eV": -0.5}}, "states_at_the_fermi_level_per_eV_per_atom": 0.56, "mean_states_per_eV_per_atom_in_ranges_from_the_fermi_level": {"−1.5 to 0 eV": 0.54, "−0.3 to 0 eV": 0.59, "0 to 0.3 eV": 0.56, "0 to 1.5 eV": 0.5}, "shares_at_the_fermi_level_percent": {"Ga 4p": 34, "Rh 4d": 31, "Y 4d": 24, "Ga 4s": 3, "the rest": 7}, "states_at_the_fermi_level_per_eV_per_atom_of_its_element": {"Y 4d": 0.67, "Rh 4d": 0.59, "Zn 3d": 0.024, "Ga 4s": 0.047, "Ga 4p": 0.47}}, "ground_state": {"method": "r²SCAN", "program": "our DFT code", "energy_above_hull_meV_per_atom": 78, "magnetic_order": "none"}, "notes_on_the_results": {"notes": ["Within 1.5 eV of the Fermi level the density of states, per eV and atom and averaged over about 0.1 eV, is highest (0.85) at the lower end of that range. Within 1.5 eV of the Fermi level it is lowest (0.31) at the upper end of that range."]}, "run_times": {"this_property": ["Our DFT code, r²SCAN single point with density of states (10 atoms, 324 k-points, 1,536-point k-mesh for the density of states): 39 s on 16 vCPUs (AMD EPYC)."]}}